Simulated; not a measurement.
{"formula": "ZrNCl", "space_group": "Pmmn", "property": "orbital make-up of the electronic states", "method": {"name": "r²SCAN+rVV10, with Löwdin's projections of the states", "program": "our DFT code", "known_error": "In our tests on 61 crystals, our DFT code and VASP agreed within 0.05 eV on a centre and 1 point on a share nine times in ten, but another choice of orbitals often changes a share by 10 to 60% of itself, and typically moves a centre by 0.1 eV, or by 0.3 for an early metal's d and 0.7 for a metal's p."}, "notes": ["Our DFT code projects the states on free atoms' orbitals, made orthogonal by Löwdin's method, and our own script averages over energy, so counts and shares are approximate.", "A shell's centre is the mean energy of the middle 80% of its filled states, over all its element's atoms, and its marks are the means around their 10% and 90% points. Its count includes its share of the bonds, so a formally empty shell has one too.", "What a shell has below the lowest energy that is counted, as in the 2s bands of N, O and F, is left out, so its count can be short.", "Energies are from the valence-band top, and states are counted down to −12 eV. A shell may have gaps between its marks, so its centre is a mean and needn't be a level. Weight in a distant band can pull a mark far out, and the centre too.", "The shares of the highest filled and the lowest empty state are means over any states that are degenerate with them. Those within 0.3 eV can differ, since a flatter band nearby can outweigh that state.", "The rest of the states lies in shells that aren't named, such as most elements' outer s, or in no orbital, as between the atoms. Most metals' empty p shells aren't projected on, so their neighbours' counts and shares take in part of that weight.", "The remaining notes are on the crystal's structure and ground state.", "The gap in r²SCAN+rVV10 is typically 20 to 30% too narrow, by our tests."], "structure": {"origin_choice": 2, "cell": {"a": 3.536, "b": 4.118, "c": 8.095}, "sites": [["Zr", "2a", 0.25, 0.25, 0.1108], ["N", "2b", 0.25, 0.75, 0.0387], ["Cl", "2b", 0.25, 0.75, 0.6518]], "relaxed_in": "r²SCAN+rVV10", "starting_structure": "a calculated one from the Materials Cloud three-dimensional crystals database, as copied in the data set Massive Atomic Diversity"}, "values": {"filled_shells": {"Zr 4d": {"electrons_per_atom": 2.0, "centre_eV": -3.37, "lower_mark_eV": -4.4, "upper_mark_eV": -1.7}, "N 2p": {"electrons_per_atom": 4.1, "centre_eV": -2.61, "lower_mark_eV": -4.3, "upper_mark_eV": -0.9}, "Cl 3p": {"electrons_per_atom": 5.4, "centre_eV": -3.01, "lower_mark_eV": -4.2, "upper_mark_eV": -1.9}}, "shares_within_0.3_eV_of_the_valence_band_top_percent": {"N 2p": 83, "Zr 4d": 11, "Cl 3p": 3, "the rest": 3}, "shares_within_0.3_eV_of_the_conduction_band_bottom_percent": {"Zr 4d": 95, "N 2p": 4, "the rest": 1}, "shares_of_the_highest_filled_state_percent": {"N 2p": 84, "Zr 4d": 10, "Cl 3p": 4, "the rest": 3}, "shares_of_the_lowest_empty_state_percent": {"Zr 4d": 99, "the rest": 1}}, "ground_state": {"method": "r²SCAN+rVV10", "program": "our DFT code", "energy_above_hull_meV_per_atom": 59, "magnetic_order": "none"}, "notes_on_the_results": {"notes": ["The remaining notes are on the crystal's structure and ground state.", "The crystal lies 59 meV per atom above another structure of this formula, a measured one (COD 1521250) in space group R-3m."]}, "run_times": {"this_property": ["Our DFT code, r²SCAN+rVV10 single point with density of states (6 atoms, 126 k-points, 1,568-point k-mesh for the density of states): 9 s on 16 vCPUs (AMD EPYC)."]}}